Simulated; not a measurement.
{"formula": "C40H26Br2", "space_group": "C2", "property": "orbital make-up of the electronic states", "method": {"name": "r²SCAN+rVV10, with Löwdin's projections of the states", "program": "our DFT code", "known_error": "In our tests on 61 crystals, our DFT code and VASP agreed within 0.05 eV on a centre and 1 point on a share nine times in ten, but another choice of orbitals often changes a share by 10 to 60% of itself, and typically moves a centre by 0.1 eV, or by 0.3 for an early metal's d and 0.7 for a metal's p."}, "notes": ["Our DFT code projects the states on free atoms' orbitals, made orthogonal by Löwdin's method, and our own script averages over energy, so counts and shares are approximate.", "A shell's centre is the mean energy of the middle 80% of its filled states, over all its element's atoms, and its marks are the means around their 10% and 90% points. Its count includes its share of the bonds, so a formally empty shell has one too.", "Energies are from the valence-band top, and states are counted down to −12 eV, or −17 for C 2p and Br 4p. A shell may have gaps between its marks, so its centre is a mean and needn't be a level. Weight in a distant band can pull a mark far out, and the centre too.", "The shares of the highest filled and the lowest empty state are means over any states that are degenerate with them. Those within 0.3 eV can differ, since a flatter band nearby can outweigh that state.", "The rest of the states lies in shells that aren't named, such as most elements' outer s, or in no orbital, as between the atoms.", "These states are calculated without spin–orbit coupling, which would split Br 4p.", "The remaining notes are on the crystal's structure and ground state.", "In a crystal of molecules, the gap in r²SCAN+rVV10 was typically 35 to 45% narrower than by G₀W₀ in our tests."], "structure": {"cell": {"a": 25.576, "b": 5.44, "c": 10.976, "beta": 110.98}, "sites": [["C", "4c", 0.021, -0.0004, 0.2383], ["C", "4c", 0.0268, 0.7795, 0.0429], ["C", "4c", 0.0351, 0.0241, 0.3721], ["C", "4c", 0.0408, 0.8018, 0.1859], ["C", "4c", 0.0692, 0.8495, 0.4564], ["C", "4c", 0.0758, 0.6303, 0.2714], ["C", "4c", 0.075, 0.7822, 0.9982], ["C", "4c", 0.08, 0.6132, 0.9066], ["C", "4c", 0.0894, 0.6526, 0.4053], ["C", "4c", 0.1151, 0.9693, 0.044], ["C", "4c", 0.123, 0.6391, 0.859], ["C", "4c", 0.1376, 0.4827, 0.7625], ["C", "4c", 0.1574, 1, 0.9943], ["C", "4c", 0.1608, 0.8364, 0.9], ["C", "4c", 0.188, 0.6126, 0.7528], ["C", "4c", 0.2001, 0.8242, 0.8317], ["C", "4c", 0.2212, 0.5486, 0.6821], ["C", "4c", 0.2235, 0.4202, 0.2389], ["C", "4c", 0.2346, 0.2035, 0.311], ["C", "4c", 0.2437, 0.9802, 0.8343], ["H", "4c", 0.0056, 0.1348, 0.8276], ["H", "4c", 0.0199, 0.1813, 0.4104], ["H", "4c", 0.0497, 0.4661, 0.8728], ["H", "4c", 0.0801, 0.8686, 0.5611], ["H", "4c", 0.092, 0.4763, 0.2329], ["H", "4c", 0.1032, 0.4731, 0.6679], ["H", "4c", 0.1166, 0.5167, 0.4693], ["H", "4c", 0.1116, 0.0962, 0.1169], ["H", "4c", 0.1468, 0.2924, 0.7958], ["H", "4c", 0.187, 0.1498, 0.0284], ["H", "4c", 0.1893, 0.5392, 0.238], ["H", "4c", 0.2138, 0.3827, 0.6239], ["H", "4c", 0.2471, 0.6462, 0.1071], ["Br", "4c", 0.1863, 0.1026, 0.3991]], "relaxed_in": "r²SCAN+rVV10", "starting_structure": "a measured one from the Crystallography Open Database"}, "values": {"filled_shells": {"C 2p": {"electrons_per_atom": 3.1, "centre_eV": null, "lower_mark_eV": null, "upper_mark_eV": -1.6}, "H 1s": {"electrons_per_atom": 0.7, "centre_eV": -6.23, "lower_mark_eV": -10.1, "upper_mark_eV": -3.5}, "Br 4p": {"electrons_per_atom": 5.1, "centre_eV": -2.94, "lower_mark_eV": -6.2, "upper_mark_eV": -1.5}}, "shares_within_0.3_eV_of_the_valence_band_top_percent": {"C 2p": 95, "Br 4p": 4, "the rest": 1}, "shares_within_0.3_eV_of_the_conduction_band_bottom_percent": {"C 2p": 93, "Br 4p": 1, "H 1s": 1, "the rest": 5}, "shares_of_the_highest_filled_state_percent": {"C 2p": 95, "Br 4p": 4, "the rest": 1}, "shares_of_the_lowest_empty_state_percent": {"C 2p": 93, "Br 4p": 1, "H 1s": 1, "the rest": 5}}, "ground_state": {"method": "r²SCAN+rVV10", "program": "our DFT code", "energy_above_hull_meV_per_atom": 168, "magnetic_order": "none"}, "notes_on_the_results": {"notes": ["Part of C 2p lies far down, among the s bands, which pull its lower mark down to −12.0 eV, and can pull its centre too, which comes out at −5.68 eV, so neither is given as a value."]}, "run_times": {"this_property": ["Our DFT code, r²SCAN+rVV10 single point with density of states (68 atoms, 75 k-points, 726-point k-mesh for the density of states): 14 min on 16 vCPUs (Intel Xeon)."]}}